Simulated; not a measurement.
{"formula": "Ba2La2MnW2O12", "space_group": "R-3m", "property": "magnetocrystalline anisotropy and orbital moments", "method": {"name": "r²SCAN with spin–orbit coupling, in the projected form, by second variation", "program": "dft", "known_error": "On insulators with first-row d³ or high-spin d⁵ ions in our tests, it missed the measured anisotropy by up to 0.35 meV per magnetic atom. On eight of those in the DFT code, second variation missed by up to 0.13 meV, which was half of that crystal's measured value, and gave the wrong sign for one with a tiny anisotropy. r²SCAN has no unique form for spins that can tilt. On 60 random magnets with small cells, in the DFT code but with older PAW data and coarser k-meshes, the spin–orbit part in its multicollinear form, which we trust less, differed from the projected form's by a median of 21%, and had the other sign for 6. In the projected form, second variation came within 10% of self-consistent runs for 56 of the 58 of those that had both."}, "notes": ["These values belong to the calculated collinear order, which may well not be the real one, and another order would have others.", "With so heavy an element, second variation can be a third off a self-consistent result.", "The anisotropy is for 0 K, and includes the dipolar energy. We haven't tested the orbital moments against measurements.", "An element's sites are numbered as they come in the structure.", "The remaining notes are on the crystal's structure and ground state.", "In our tests on oxides of divalent Mn or Ni, the gap in r²SCAN with a U was mostly too narrow, by up to 1.8 eV.", "r²SCAN+U can choose the wrong magnetic order, or give one to a crystal that really has none."], "values": {"anisotropy_constant_MJ_per_m3": 0.12, "anisotropy_energy_meV_per_magnetic_atom": 0.2, "easy_axis": "[0.50 1 −0.94]", "hard_axis": "[0.50 1 0.03]", "direction_is_clear_of_the_known_error": false, "orbital_moments_μB": {"spins along [0.50 1 −0.94]": {"Mn": 0.005, "W": 0.0}, "spins along a": {"Mn": 0.011, "W": -0.004}}}, "structure": {"cell": {"a": 5.72, "c": 27.397}, "sites": [["Ba", "6c", 0, 0, 0.1335], ["La", "6c", 0, 0, 0.2942], ["Mn", "3a", 0, 0, 0], ["W", "6c", 0, 0, 0.4202], ["O", "18h", 0.1517, 0.8483, 0.6277], ["O", "18h", 0.1656, 0.8344, 0.4513]], "relaxed_in": "r²SCAN+U (U = 1.7 eV on Mn and 3 eV on W)", "starting_structure": "a calculated one from the Materials Project"}, "ground_state": {"method": "r²SCAN+U", "program": "dft", "energy_above_hull_meV_per_atom": 41, "magnetic_order": "antiferromagnetic"}, "notes_on_the_results": {"notes": ["In the calculated order, spins are opposed in 2/3 of the Mn–Mn pairs at 5.72 Å. The real crystal's pattern can be another.", "Spin–orbit coupling is added to the collinear state by second variation. In r²SCAN the spin moments within atomic spheres are Mn ±4.02, O1 ±0.03 μB. This calculation leaves out the U, so its moments and gap differ from the ground state's. Without spin–orbit coupling, and on a rough k-mesh, the gap is about 1.2 eV.", "The easiest direction comes out as [0.50 1 −0.94]. Spins along a cost 0.197 meV per magnetic atom more, and along [0.50 1 0.03], the hardest, 0.597. The barrier between the first two is K = 0.122 MJ/m³. In our tests on insulators semilocal functionals have missed by as much as this K, so which direction is easiest is in some doubt. The order has less symmetry than the crystal, and this is for the domain whose spins are reversed by the shortest step along [110] and kept by that along a.", "In meV per magnetic atom, the energy along a less that along [0.50 1 −0.94] is made of +0.211 from spin–orbit coupling in second variation and −0.013 from the dipolar fields between the atoms (without a sample's shape). Half the change in each element's spin–orbit energy is Ba −0.001, La −0.007, Mn +0.147, W +0.065, O −0.009. That splits what two elements cause together equally between them, and would add up to the first part if second order were exact.", "Orbital moments are means over a site's atoms, projected on orthogonalised (Löwdin) atomic orbitals, in second variation, and positive where parallel to the atom's spin.", "The dipolar part is summed over the spin density of the run without spin–orbit coupling. It leaves out each atom's field on itself, taking an atom to be all the points that lie nearest to it. With touching spheres as the atoms, it would be −0.004 meV per magnetic atom, in place of −0.013.", "In its projected form, r²SCAN sees the spin density only along the direction that is being tested, so a tilt of the spins away from that direction has no exchange field.", "The finest k-mesh has 128 points, with a smearing of 0.05 eV. The directions are compared by their free energies at that smearing. The PAW data and the cutoff, of 594 eV, are the defaults of the DFT code."]}, "run_times": {"this_property": ["r²SCAN single point (38 atoms, 16 k-points, spin-polarised): 53 s on 8 vCPUs (Intel Xeon).", "NumPy and SciPy, dipolar sum over the spin density: 37 s on 8 vCPUs (Intel Xeon).", "r²SCAN single point with force-theorem magnetic anisotropy, continued from the converged state, 2 runs (38 atoms, 16 k-points, spin-polarised): 1.8 min and 6.4 min (128-point k-mesh for the non-self-consistent bands) on 8 vCPUs (Intel Xeon).", "Together these used 78 vCPU-minutes."]}}